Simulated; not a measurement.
{"formula": "Ca3Ga5", "space_group": "Cmcm", "property": "surface energy and work function", "of": {"face": "(0 0 1)", "terminations": ["Ca, with Ga at 0.15 Å beneath it as cut", "CaGa, with Ca at 2.10 Å beneath it as cut"]}, "method": {"name": "r²SCAN on a slab", "program": "dft", "known_error": "In our r²SCAN tests, work functions were 0.2 eV too low on average and up to 0.7 (37 faces of 16 crystals), and five elements' mean surface energies within 21% of measurement; compounds' are untested."}, "notes": ["The surface stress is rough: in our test on one face of a metal, it went from 0.8 to 1.9 N/m with the mesh and the thickness.", "The cut breaks 21.1 Ca–Ga (3.16 to 3.26 Å), 12.7 Ca–Ca (3.67 to 3.85 Å) and 4.2 Ga–Ga (2.63 Å) bonds per nm², for the two new faces together.", "The slab's two sides differ, so its energy and stress are their means, and any pair of numbers is in the order of the terminations.", "The slab is bare and stoichiometric. A learned potential (PET-OMat) chose its cut and starting positions, from which r²SCAN relaxed it, with its middle held. A reconstruction may have been missed, and no other thickness was tried."], "structure": {"cell": {"a": 4.424, "b": 10.715, "c": 14.946}, "sites": [["Ca", "4c", 0, 0.1294, 0.25], ["Ca", "8f", 0, 0.4107, 0.1094], ["Ga", "4c", 0, 0.8353, 0.25], ["Ga", "8f", 0, 0.116, 0.0335], ["Ga", "8f", 0, 0.2922, 0.5996]], "relaxed_in": "r²SCAN", "starting_structure": "a calculated one from the Materials Project", "slab": {"atoms": 16, "thickness_A": 14.9, "surface_cell": {"a": 4.42, "b": 5.8, "gamma": 67.6}}}, "values": {"mean_surface_energy_J_per_m2": 0.86, "work_function_eV": [2.95, 3.21], "mean_tensile_surface_stress_averaged_over_directions_N_per_m": 0.7, "outer_atoms_move_out_from_slab_middle_A": [{"Ca": -0.06}, {"Ca": 0.12, "Ga": -0.06}]}, "ground_state": {"method": "r²SCAN", "program": "dft", "energy_above_hull_meV_per_atom": 0, "magnetic_order": "none"}, "run_times": {"this_property": ["The learned potential PET-OMat, first guess at the structure, which DFT may not use (16 atoms): 9 s on 4 vCPUs (AMD EPYC).", "The learned potential PET-OMat, screening and relaxations of candidate slabs, 3 runs (at most 112 atoms): from 35 s (1 face) to 4.3 min (14 faces) on 16 vCPUs (AMD EPYC), summing to 5.5 min.", "r²SCAN relaxation in a fixed cell, 3 runs (cell with vacuum, 4 steps): from 24 s (32 atoms, 27 k-points) to 2.2 min (80 atoms, 12 k-points) on 16 vCPUs (Intel Xeon), summing to 3.2 min.", "r²SCAN single point, 6 runs: from 46 s (32 atoms, 52 k-points, cell with vacuum) to 3.1 min (80 atoms, 24 k-points, cell with vacuum) on 16 vCPUs (Intel Xeon), summing to 8.0 min.", "Together these used 4.5 vCPU-hours.", "These runs were for 3 cuts of its faces together."]}}